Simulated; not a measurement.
{"formula": "Ag2PdPt3S8", "space_group": "P2/m", "property": "lattice thermal conductivity", "of": {"temperature_K": 600}, "method": {"name": "the phonons' Boltzmann equation with three-phonon, four-phonon and isotope scattering, and wave-like tunnelling between branches, on forces from r²SCAN", "program": "The DFT code, phono3py 4.13 and FourPhonon 1.3, with our own scripts for the force constants", "known_error": "In our test of r²SCAN near 300 K on 44 crystals that are bonded in three dimensions, it lay typically 13% above single crystals' measured values and 50% above polycrystals', and one in ten was off by a factor of 2."}, "notes": ["Pd and Pt are ordered here on sites with like surroundings, over which a real sample may mix them at random. The conductivity is the ordered model's. Scattering by disorder is left out, so the disordered alloy's may be several times lower, above all where it mixes unlike masses.", "The conductivity is a mean over directions, for the perfect lattice as it is at 0 K, whether or not that survives to this temperature.", "The force constants were fitted to the forces in 100 randomly displaced supercells, without the long-range forces of Born charges, for which the crystal's gap in r²SCAN is too narrow.", "The strongest bonds set the cubic forces' share, which says little of a loosely held atom.", "The carriers' medians are weighted by the heat that each mode carries, and that of the free path needn't be the product of the other two. These medians follow whichever modes still carry the heat, so more scattering can raise them.", "Branches are counted from the lowest at each wavevector.", "The phonons' mesh has 567 wavevectors, and a listed mode's share of the heat is that of all its equivalent wavevectors together. The modes nearest Γ also stand for the longer waves that the mesh misses, so their shares, and those of the lowest frequencies, depend on the mesh. The four-phonon rates are sampled at random, so the lifetime and share of a mode that is scattered mostly that way can be far off.", "Tunnelling between branches is in the conductivity, and is left out of the shares of the heat and of the medians.", "An element's sites are numbered in the order in which the structure lists them.", "Wavevectors q are in the reciprocal axes of the conventional cell.", "The values leave out spin–orbit coupling.", "The remaining notes are on the crystal's structure and ground state.", "r²SCAN puts Cu's and Ag's filled d levels too high, so such a compound's gap is typically 0.6 to 1.1 eV too narrow, and can close."], "values": {"conductivity_W_per_m_K": 2.2, "conductivity_by_axis_W_per_m_K": {"a": 2.0, "b": 2.6, "c": 2.1}, "principal_conductivities_W_per_m_K": [1.9, 2.1, 2.6], "isotopically_pure_conductivity_W_per_m_K": 2.2, "conductivity_in_100_nm_grains_W_per_m_K": 1.5, "conductivity_by_axis_within_one_100_nm_grain_W_per_m_K": {"a": 1.3, "b": 1.7, "c": 1.5}, "frequency_below_which_heat_is_carried_in_100_nm_grains_cm-1": {"50%": 46, "90%": 159}, "percent_of_heat_by_the_lowest_three_branches_in_100_nm_grains": 56, "lattice_thermal_diffusivity_mm2_per_s": 1.1, "isochoric_heat_capacity_MJ_per_m3_K": 2.07, "heat_carriers": {"median_free_path_nm": 40, "median_speed_km_per_s": 2.0, "median_lifetime_ps": 17, "percent_of_heat_capacity_that_carries_half_the_heat": 0.4}, "frequency_below_which_heat_is_carried_cm-1": {"50%": 34, "90%": 138}, "percent_of_heat_by_frequency_cm-1": {"0 to 20": 23, "20 to 40": 36, "40 to 60": 12, "60 to 80": 5, "80 to 100": 4, "100 to 120": 5, "120 to 140": 5, "140 to 160": 3, "160 to 180": 1, "180 to 200": 1, "over 200": 5}, "percent_of_heat_by_branch": {"1": 21, "2": 33, "3": 18, "4": 2, "5": 2, "6": 2, "7 to 42": 23}, "modes_that_carry_the_most_heat": [{"branch": 2, "at": "q = (0, 1/7, 0)", "equivalent_wavevectors": 2, "frequency_cm-1": 15, "speed_km_per_s": 2.3, "lifetime_ps": 180, "percent_of_heat": 5.0}, {"branch": 2, "at": "q = (1/9, 0, −1/9)", "equivalent_wavevectors": 2, "frequency_cm-1": 15, "speed_km_per_s": 2.2, "lifetime_ps": 170, "percent_of_heat": 4.0}, {"branch": 3, "at": "q = (0, 1/7, 0)", "equivalent_wavevectors": 2, "frequency_cm-1": 31, "speed_km_per_s": 4.5, "lifetime_ps": 33, "percent_of_heat": 3.5}, {"branch": 1, "at": "q = (1/9, 0, 0)", "equivalent_wavevectors": 2, "frequency_cm-1": 13, "speed_km_per_s": 1.9, "lifetime_ps": 190, "percent_of_heat": 3.3}, {"branch": 3, "at": "q = (1/9, 1/7, −1/9)", "equivalent_wavevectors": 4, "frequency_cm-1": 41, "speed_km_per_s": 4.0, "lifetime_ps": 21, "percent_of_heat": 2.9}, {"branch": 2, "at": "q = (0, 0, 1/9)", "equivalent_wavevectors": 2, "frequency_cm-1": 12, "speed_km_per_s": 2.0, "lifetime_ps": 170, "percent_of_heat": 2.9}, {"branch": 3, "at": "q = (0, 1/7, 1/9)", "equivalent_wavevectors": 4, "frequency_cm-1": 38, "speed_km_per_s": 4.0, "lifetime_ps": 18, "percent_of_heat": 2.5}, {"branch": 1, "at": "q = (0, 1/7, 0)", "equivalent_wavevectors": 2, "frequency_cm-1": 11, "speed_km_per_s": 1.8, "lifetime_ps": 120, "percent_of_heat": 2.1}], "heat_capacity_weighted_anharmonic_linewidth_percent_of_frequency": 2.7, "cubic_forces_at_classical_thermal_displacements_percent_of_harmonic": 21, "four_phonon_percent_of_heat_carrying_phonons_scattering": 17, "tunnelling_percent_of_conductivity": 9}, "structure": {"cell": {"a": 6.282, "b": 7.164, "c": 6.8, "beta": 117.36}, "sites": [["Ag", "2m", 0.2218, 0, 0.4051], ["Pd", "1b", 0, 0.5, 0], ["Pt", "1h", 0.5, 0.5, 0.5], ["Pt", "2j", 0.5, 0.2548, 0], ["S", "2m", 0.2536, 0, 0.7861], ["S", "2n", 0.2315, 0.5, 0.7943], ["S", "4o", 0.3005, 0.2793, 0.2251]], "relaxed_in": "r²SCAN", "starting_structure": "a calculated one, made by putting other elements into a structure from the Materials Project or the Crystallography Open Database and relaxing it with the learned potential PET-OMat"}, "ground_state": {"method": "r²SCAN", "program": "dft", "energy_above_hull_meV_per_atom": 19, "magnetic_order": "none"}, "notes_on_the_results": {"notes": ["The direction of the lowest principal value lies 8° from the normal to b and c.", "The conductivity would be 28% higher without four-phonon scattering, and unchanged in the relaxation-time approximation.", "Our own correction for the longest sound waves, which phono3py's mesh samples poorly, gives 16% of the conductivity.", "The grains' walls are taken to scatter every phonon. The conductivity in grains includes 0.19 W/(m K) of tunnelling, which was calculated again with the walls' scattering added to the modes' widths. The values by axis within one grain include tunnelling.", "Tunnelling isn't calculated again for the mean values without four-phonon scattering and with one isotope of each element, but is held at 0.19 W/(m K).", "By the fitted force constants, the lowest optical mode at Γ is 60 cm⁻¹, with 95% of its kinetic energy on Ag; and the lowest mode of the waves that double the cell, at q = (1/2, 0, 0), is 36 cm⁻¹, with 53% of its kinetic energy on Ag, 33% on Pt (23% on Pt2) and 14% on S. Under 40 cm⁻¹ the fit can be off by tens of cm⁻¹, and can hide a weak instability. A mode can be low because its atoms are heavy, so these shares needn't show which atom is held most loosely.", "A separate calculation of its harmonic spectrum, by frozen waves, found no imaginary mode at its own wavevectors."]}, "run_times": {"this_property": ["Drawing of randomly displaced supercells: 1 s on 4 vCPUs (AMD EPYC).", "r²SCAN single point, 104 runs: from 19 s (42 atoms, 24 k-points) to 3.0 min (70 atoms, 48 k-points) on 16 vCPUs, summing to 97 min.", "phono3py and FourPhonon, phonon Boltzmann transport with three-phonon scattering and randomly sampled four-phonon processes, after a fit of force constants to given forces (14 atoms, 567 three-phonon q-points): 7.1 min on 16 vCPUs (Intel Xeon).", "Together these used 28 vCPU-hours."]}}